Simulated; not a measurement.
{"formula": "ScSi", "space_group": "Cmcm", "property": "core-level binding energy in X-ray photoemission", "of": {"line": "Si 2p3/2"}, "method": {"name": "HSE06 without the valence electrons' spin–orbit coupling, with a core electron lifted to the Fermi level on one atom in a supercell of 48 atoms, and the valence electrons relaxed (ΔSCF)", "program": "dft", "known_error": "In our tests without moments, this calculation in HSE06 missed 25 measured lines of B to Ti by 0.45 eV on average, mostly on the low side."}, "notes": ["The energies are the calculation's own, with no measured line to set their scale. In the supercell, the DFT code's search for a lower state of the electrons was off. Satellites, vibrations and surfaces are left out."], "structure": {"cell": {"a": 3.992, "b": 9.892, "c": 3.663}, "sites": [["Sc", "4c", 0, 0.139, 0.25], ["Si", "4c", 0, 0.4193, 0.25]], "relaxed_in": "r²SCAN", "starting_structure": "a calculated one from the Materials Project"}, "values": {"binding_energy_from_the_fermi_level_eV": 98.79, "counted_from": "the Fermi level"}, "ground_state": {"method": "r²SCAN", "program": "dft", "energy_above_hull_meV_per_atom": 0, "magnetic_order": "none"}, "notes_on_the_results": {"notes": ["The same calculation in plain r²SCAN gives 100.37 eV. Part of that difference is the core's own, and alike in all of the element's crystals."]}, "run_times": {"this_property": ["HSE06 single point (4 atoms, 384 k-points): 43 s on 16 vCPUs (AMD EPYC).", "HSE06 ΔSCF core-level binding energy from a ground state and a spin-polarised core-hole run (48 atoms, 32 k-points): 14 min on 32 vCPUs (AMD EPYC).", "r²SCAN single point (4 atoms, 384 k-points): 6 s on 4 vCPUs (AMD EPYC).", "r²SCAN ΔSCF core-level binding energy from a ground state and a spin-polarised core-hole run (48 atoms, 32 k-points): 1.8 min on 16 vCPUs (AMD EPYC).", "Together these used 8.4 vCPU-hours."]}}